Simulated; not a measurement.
{"formula": "C16H11N4O3Re", "space_group": "P-1", "property": "Bader charges", "method": {"name": "r²SCAN+rVV10, with Bader's analysis of the density", "program": "our DFT code", "known_error": "In our tests on over 100 crystals, our DFT code's and VASP's mean charges of an element differed by 0.01 e in the median, and by about 0.3 e at most, in perchlorates, where our DFT code's match a calculation with all the electrons."}, "notes": ["Sites are numbered by element in the order of the structure's list, and are given only where an element's atoms differ by 0.05 e or more.", "A Bader charge is not an oxidation state: in a salt it's usually smaller, and in an alloy it also counts how the atoms share the space.", "Our own script averages the atoms' charges, and gives any maximum of the density on a bond between two like atoms of a non-metal or metalloid to those atoms.", "The values leave out spin–orbit coupling."], "caution": "The crystal's structure or ground state is in some doubt; see the notes after the results.", "values": {"mean_charges_e": {"Re": 1.6, "C": 0.39, "O": -1.22, "N": -1.32, "H": 0.1}, "charges_of_unlike_sites_e": {"C1": 0.85, "C2": 0.5, "C3": 0.01, "C4": 0.86, "C5": 0.98, "C6": 0.53, "C7": 0.51, "C8": -0.02, "C9": 0.86, "C10": -0.01, "C11": -0.01, "C12": 0.35, "C13": 0.37, "C14": 0.52, "C15": -0.02, "C16": -0.01, "N1": -1.33, "N2": -1.35, "N3": -1.28, "N4": -1.33}, "mean_basin_volumes_Å3": {"Re": 13.6, "C": 10.7, "O": 19.3, "N": 13.2, "H": 6.0}}, "structure": {"cell": {"a": 7.726, "b": 7.76, "c": 12.419, "alpha": 90.67, "beta": 100.36, "gamma": 92.07}, "sites": [["Re", "2i", 0.0945, 0.3161, 0.3423], ["C", "2i", 0.02, 0.779, 0.5454], ["C", "2i", 0.0266, 1, 0.1915], ["C", "2i", 0.0579, 0.117, 0.8884], ["C", "2i", 0.0632, 0.4989, 0.6804], ["C", "2i", 0.1477, 0.4485, 0.1094], ["C", "2i", 0.2068, 0.8163, 0.8458], ["C", "2i", 0.2055, 0.9802, 0.2522], ["C", "2i", 0.2193, 0.0782, 0.9502], ["C", "2i", 0.2437, 0.455, 0.4519], ["C", "2i", 0.2929, 0.9232, 0.9298], ["C", "2i", 0.3135, 0.8515, 0.2274], ["C", "2i", 0.4013, 0.43, 0.2147], ["C", "2i", 0.4244, 0.4861, 0.1134], ["C", "2i", 0.4325, 0.1, 0.3826], ["C", "2i", 0.4527, 0.023, 0.6395], ["C", "2i", 0.4867, 0.8503, 0.2818], ["O", "2i", 0.0886, 0.8343, 0.4769], ["O", "2i", 0.1584, 0.3872, 0.7012], ["O", "2i", 0.3312, 0.5395, 0.5194], ["N", "2i", 0.051, 0.8532, 0.7857], ["N", "2i", 0.2239, 0.406, 0.2119], ["N", "2i", 0.2629, 0.4979, 0.0465], ["N", "2i", 0.2652, 0.1028, 0.3301], ["H", "2i", 0.0026, 0.7636, 0.0964], ["H", "2i", 0.0062, 0.4423, 0.0824], ["H", "2i", 0.2624, 0.6963, 0.8268], ["H", "2i", 0.2835, 0.1686, 1.0135], ["H", "2i", 0.2649, 0.755, 0.1646], ["H", "2i", 0.3184, 0.0183, 0.5951], ["H", "2i", 0.4146, 0.8815, 0.9779], ["H", "2i", 0.4276, 0.2478, 0.7378], ["H", "2i", 0.4537, 0.4804, 0.914], ["H", "2i", 0.475, 0.2014, 0.4432], ["H", "2i", 0.4965, 0.4109, 0.2882]], "relaxed_in": "r²SCAN+rVV10", "starting_structure": "a measured one from the Crystallography Open Database"}, "ground_state": {"method": "r²SCAN+rVV10", "program": "our DFT code", "energy_above_hull_meV_per_atom": 215, "magnetic_order": "none"}, "notes_on_the_results": {"notes": ["The remaining notes are on the crystal's structure and ground state.", "In our tests on crystals of molecules, so narrow a gap in r²SCAN+rVV10 was typically 25 to 40% narrower than HSE06's."]}, "run_times": {"this_property": ["Our DFT code, r²SCAN+rVV10 single point with Bader charges (70 atoms, 60 k-points): 80 s on 16 vCPUs (Intel Xeon)."]}}